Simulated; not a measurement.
{"material": "Pm-3m NbRh₃(110) on Pm-3m TiTc(110)", "family": "joints between two conductors", "design": {"substrate": "TiTc", "film": "NbRh3", "fit": 1}, "method": "One abrupt interface between two stoichiometric slabs in vacuum, at 0 K, with the film strained to the substrate. Each crystal was relaxed beforehand in r²SCAN+rVV10 in VASP. The learned potential PET-MAD ranked its faces and endings, and with D3 chose the arrangement, and but for a ferromagnet set the film's thinning and inner displacements and each slab's far face, which DFT holds as they are. r²SCAN+rVV10 in our DFT code (PAW, 480 eV, dipole correction) relaxed up to 6 Å on each side of the interface, and the same atoms of each slab alone, for up to three pairs of endings. The values are those of the pair with the highest work of separation less what its two cuts cost in the potential.", "check_against_measurements": {"summary": "The works were compared with published values for 30 pairs. The 6 pairs of solid elements, whose values rest on estimated surface energies, were 0.27 J/m² off (root mean square), but the 24 of a metal on a carbide, nitride or boride, mostly measured as liquid drops and then raised by 28% (the median by which the solid metals' calculated surface energies exceed their liquids' measured surface tensions), were 1.3 J/m² too high on average, and their differences hardly beat predicting none (1.15 against 1.26 J/m²). The work functions of 41 faces, nearly all of elements, were 0.31 eV off, and 0.11 eV too low on average. Works between other compounds, and the distance, are unchecked. About a fifth of the library was added after this comparison: most of its magnets, ordered alloys and semimetals, every crystal of over 24 atoms, and those with Pr, Nd or a noble gas.", "properties": {"work of separation": {"bar": "missed, with an error in a change of 1.18 J/m², against a bar of 0.45 and 1.44 for predicting no change", "least_change_taken_as_resolved": "1.45 J/m²"}, "contact potential": {"bar": "missed, with an error in a change of 0.41 eV, against a bar of 0.30 and 0.82 for predicting no change", "least_change_taken_as_resolved": "0.45 eV"}}}, "known_limit": "Where a line on other endings gives only their values, their warnings weren't printed. Such an ending may have a field, charge in its bands, next to no gap or rearranged atoms, as about half of those in a test of junctions did.", "warnings": ["Nothing tests whether the two crystals would react, or whether this interface could be grown. Other faces, endings or oxygen contents can give very different values."], "substrate": {"formula": "TiTc", "space_group": "Pm-3m", "lattice_lengths_A": [3.088, 3.088, 3.088], "face": "(110)", "cells_in_the_ending": 1, "outer_planes_before_relaxing": "TiTc, TiTc at 2.2 Å", "bare_work_function_eV": 4.63}, "film": {"formula": "NbRh3", "space_group": "Pm-3m", "lattice_lengths_A": [3.86, 3.86, 3.86], "face": "(110)", "cells_in_the_ending": 1, "outer_planes_before_relaxing": "Rh₂, NbRh at 1.4 Å, Rh₂ at 2.7 Å", "bare_work_function_eV": 4.34}, "fit": "2 cells of NbRh₃(110) on 3 of TiTc(110), with [1-10] along [1-11], in 40.5 Å² and 76 atoms; the film is strained by −2.0% and −2.0% in the plane and +1.6% along its normal", "values": {"work_of_separation_J_per_m2": 4.74, "shortest_distance_across_A": 2.38, "contact_potential_eV": -0.29}, "standard_errors": {}, "definitions": {"work_of_separation_J_per_m2": "The energy to part the interface into two relaxed slabs, with the film still strained.", "shortest_distance_across_A": "The shortest distance between an atom of the substrate and one of the film.", "contact_potential_eV": "The film's work function less the substrate's, on the bare faces that join."}, "search": ["the learned potential PET-MAD, with D3's dispersion, relaxed 30 placings of 3 pairs of endings, and has a work of separation of 5.27 J/m² for this one", "TiTc ends, before relaxing and in one cell of its face, in TiTc, TiTc at 2.2 Å", "NbRh₃ ends, before relaxing and in one cell of its face, in Rh₂, NbRh at 1.4 Å, Rh₂ at 2.7 Å"], "other_endings": ["in the same DFT with NbRh₃ ending in Rh, NbRh at 1.4 Å, Rh₂ at 2.7 Å, which ranks 0.36 J/m² behind: contact potential −0.30 eV and work of separation 4.66 J/m²", "in the same DFT with NbRh₃ ending in NbRh, Rh₂ at 1.4 Å, NbRh at 2.7 Å, which ranks 0.43 J/m² behind: contact potential −0.57 eV and work of separation 4.30 J/m²"], "bonding": "shortest distance across 2.38 Å (Rh–Ti, the film's atom first); contacts within 1.17 times their covalent radii and 0.7 Å of both atoms' shortest: Rh–Ti 19.8 per nm² at 2.38–3.20 Å, Rh–Tc 19.8 per nm² at 2.41–3.05 Å, Nb–Tc 2.5 per nm² at 3.08 Å", "structure": {"cell_A": [[3.088, 4.367, 0.0], [-6.176, 4.367, 0.0], [0.0, 0.0, 38.4]], "symbols": "Ti Tc Ti Tc Ti Tc Ti Tc Ti Tc Ti Tc Ti Tc Ti Tc Ti Tc Ti Tc Ti Tc Ti Tc Ti Tc Ti Tc Ti Tc Ti Tc Ti Tc Ti Tc Nb Rh Rh Rh Nb Rh Rh Rh Nb Rh Rh Rh Nb Rh Rh Rh Nb Rh Rh Rh Nb Rh Rh Rh Nb Rh Rh Rh Nb Rh Rh Rh Nb Rh Rh Rh Nb Rh Rh Rh", "substrate_atoms": 36, "positions_from_the_learned_potential_A": [[-3.09, 6.55, 6.7], [-1.54, 4.37, 6.64], [-3.08, 4.37, 8.78], [-1.54, 6.55, 8.76], [-3.09, 6.55, 10.94], [-1.54, 4.37, 10.94], [-3.09, 4.34, 13.11], [-1.54, 6.54, 13.1], [-3.09, 6.55, 15.16], [-1.53, 4.34, 15.36], [-3.19, 4.23, 17.35], [-1.77, 6.49, 17.36], [0.0, 2.18, 6.7], [-4.63, 4.37, 6.64], [-6.17, 4.37, 8.78], [-4.63, 6.55, 8.76], [-0.0, 2.18, 10.94], [-4.63, 4.37, 10.94], [-0.01, 0.02, 13.11], [1.53, 2.2, 13.1], [-0.01, 2.24, 15.31], [-4.64, 4.37, 15.25], [0.08, 0.16, 17.34], [-4.43, 6.63, 17.34], [0.0, 6.55, 6.7], [1.55, 4.37, 6.64], [0.0, 4.37, 8.78], [-1.54, 2.18, 8.76], [-0.0, 6.55, 10.94], [1.54, 4.37, 10.94], [-0.01, 4.37, 13.13], [-1.55, 2.18, 13.14], [-0.0, 6.5, 15.32], [1.52, 4.4, 15.35], [-0.01, 4.35, 17.71], [-1.56, 2.17, 17.65], [-4.63, 4.32, 31.69], [-3.08, 6.5, 31.76], [0.77, 2.12, 30.53], [2.33, 4.32, 30.53], [-3.08, 6.5, 29.09], [-4.63, 4.32, 29.12], [2.32, 4.32, 27.71], [0.78, 2.13, 27.71], [-4.63, 4.32, 26.33], [-3.08, 6.5, 26.33], [0.78, 2.13, 24.94], [2.32, 4.32, 24.94], [-3.08, 6.5, 23.52], [-4.63, 4.32, 23.57], [2.33, 4.32, 22.21], [0.78, 2.12, 22.2], [-4.63, 4.32, 20.76], [-3.09, 6.5, 20.79], [0.67, 2.08, 19.49], [2.2, 4.24, 19.49], [-1.54, 2.13, 31.69], [0.0, 4.32, 31.76], [-2.32, 4.31, 30.53], [-0.76, 6.51, 30.53], [0.0, 4.32, 29.09], [-1.54, 2.13, 29.12], [-0.77, 6.5, 27.71], [-2.31, 4.32, 27.71], [-1.54, 2.13, 26.33], [0.01, 4.32, 26.33], [-2.31, 4.32, 24.94], [-0.77, 6.5, 24.94], [0.0, 4.32, 23.56], [-1.54, 2.13, 23.57], [-0.77, 6.51, 22.2], [-2.32, 4.31, 22.21], [-1.54, 2.13, 20.76], [0.01, 4.32, 20.88], [-2.19, 4.39, 19.5], [-0.66, 6.54, 19.5]], "relaxed_positions_A": [[-3.09, 6.55, 6.7], [-1.54, 4.37, 6.64], [-3.08, 4.37, 8.78], [-1.54, 6.55, 8.76], [-3.09, 6.55, 10.94], [-1.54, 4.37, 10.94], [-3.08, 4.34, 13.11], [-1.54, 6.54, 13.11], [-3.09, 6.55, 15.18], [-1.53, 4.34, 15.36], [-3.16, 4.25, 17.36], [-1.73, 6.51, 17.39], [0.0, 2.18, 6.7], [-4.63, 4.37, 6.64], [-6.17, 4.37, 8.78], [-4.63, 6.55, 8.76], [-0.0, 2.18, 10.94], [-4.63, 4.37, 10.94], [-0.01, 0.02, 13.1], [1.53, 2.19, 13.11], [-0.02, 2.24, 15.31], [-4.63, 4.37, 15.26], [0.06, 0.13, 17.35], [-4.46, 6.61, 17.37], [0.0, 6.55, 6.7], [1.55, 4.37, 6.64], [0.0, 4.37, 8.78], [-1.54, 2.18, 8.76], [-0.0, 6.55, 10.94], [1.54, 4.37, 10.94], [-0.0, 4.37, 13.13], [-1.55, 2.18, 13.13], [0.01, 6.5, 15.32], [1.51, 4.4, 15.35], [-0.01, 4.35, 17.72], [-1.55, 2.17, 17.69], [-4.62, 4.31, 31.75], [-3.08, 6.49, 31.83], [0.77, 2.12, 30.6], [2.33, 4.32, 30.6], [-3.08, 6.5, 29.16], [-4.63, 4.31, 29.18], [2.32, 4.31, 27.78], [0.78, 2.13, 27.77], [-4.62, 4.31, 26.39], [-3.08, 6.5, 26.39], [0.78, 2.13, 25.01], [2.32, 4.31, 25.01], [-3.08, 6.5, 23.57], [-4.62, 4.31, 23.63], [2.33, 4.32, 22.27], [0.78, 2.13, 22.28], [-4.63, 4.32, 20.79], [-3.08, 6.5, 20.85], [0.68, 2.09, 19.55], [2.22, 4.23, 19.53], [-1.54, 2.13, 31.75], [0.01, 4.31, 31.83], [-2.31, 4.3, 30.6], [-0.76, 6.5, 30.6], [0.01, 4.31, 29.16], [-1.54, 2.13, 29.18], [-0.76, 6.5, 27.78], [-2.31, 4.31, 27.77], [-1.54, 2.13, 26.39], [0.01, 4.31, 26.39], [-2.31, 4.31, 25.01], [-0.76, 6.5, 25.01], [0.01, 4.31, 23.62], [-1.54, 2.13, 23.65], [-0.76, 6.5, 22.28], [-2.32, 4.3, 22.27], [-1.53, 2.13, 20.78], [0.01, 4.31, 20.92], [-2.21, 4.4, 19.54], [-0.66, 6.54, 19.56]], "largest_force_eV_per_A": 0.05}, "run_times": ["structure search with the learned potential PET-MAD and D3 (76 atoms): 152 s on 16 vCPUs (Intel Xeon).", "r²SCAN+rVV10 relaxation of a slab in our DFT code, 7 runs (36 to 76 atoms): 31 to 186 s each on 16 vCPUs (AMD EPYC, Intel Xeon).", "r²SCAN+rVV10 single point of a slab in our DFT code, 7 runs (36 to 76 atoms): 33 to 185 s each on 16 vCPUs (AMD EPYC, Intel Xeon)."]}